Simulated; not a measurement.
{"formula": "Sr3Cu2O5", "space_group": "Immm", "property": "vacancy", "of": {"defect": "O vacancy", "site": ["O", "4j", 0.5, 0, 0.0954], "charge": 0}, "method": {"name": "r²SCAN supercell, relaxed in a fixed cell", "program": "dft", "known_error": "In 25 pure metals the vacancy's energy was 0.3 eV from the measured one on average and up to 1.1 eV off, and O's in twelve oxides 0.8 eV and up to 1.9; no alloy or metallic compound was checked, and of magnetic compounds only two oxides, whose O vacancies were 0.3 and 0.9 eV too high."}, "notes": ["It is in an antiferromagnetic supercell of 80 atoms that repeats every 10.5 Å.", "In the compound the chemical potential of O is at most its element's, and wherever it is lower, the vacancy costs less by as much.", "Only the neutral defect was calculated, though in a crystal with a gap a charged one may cost less.", "An element's sites are numbered in the order in which the structure lists them.", "The remaining notes are on the crystal's structure and ground state.", "r²SCAN can choose the wrong magnetic order, or give one to a crystal that really has none."], "caution": "The crystal's structure or ground state is in some doubt; see the notes after the results.", "structure": {"cell": {"a": 3.483, "b": 3.917, "c": 20.451}, "sites": [["Sr", "2a", 0, 0, 0], ["Sr", "4i", 0, 0, 0.186], ["Cu", "4i", 0, 0, 0.4043], ["O", "2c", 0.5, 0.5, 0], ["O", "4i", 0, 0, 0.3091], ["O", "4j", 0.5, 0, 0.0954]], "relaxed_in": "r²SCAN", "starting_structure": "a calculated one, made by putting other elements into a structure from the Materials Project or the Crystallography Open Database and relaxing it with the learned potential PET-OMat"}, "values": {"formation_energy_with_its_atom_put_in_its_element_eV": 2.7, "the_same_with_no_atom_moved_eV": 3.25, "element_as": "O₂ molecules", "change_of_net_moment_muB": 0.0}, "ground_state": {"method": "r²SCAN", "program": "dft", "energy_above_hull_meV_per_atom": 3, "magnetic_order": "antiferromagnetic"}, "notes_on_the_results": {"notes": ["Of the sites that DFT relaxed, the cheapest is O3.", "Relaxing moves the nearest atoms: 2 Cu by 0.03 Å inwards.", "The crystal's gap in r²SCAN is 0.94 eV, and the vacancy leaves 2.0 electrons in it, about 0.3 eV above the valence band.", "A learned potential (PET-OMat) gave DFT its first guesses, and found no other low minimum by pushing the atoms around this vacancy. Also relaxed: O1, 0.26 eV higher (its largest move is O's 0.16 Å and its highest filled level lies about 0.3 eV above the valence band); O2, 1.17 eV higher (its largest move is O's 0.18 Å and its highest filled level lies about 0.8 eV above the valence band).", "The remaining notes are on the crystal's structure and ground state.", "Without a U, the gap in r²SCAN of a compound with moments on an open d shell can be several times too narrow."]}, "run_times": {"this_property": ["The learned potential PET-OMat, relaxations of a supercell with a vacancy (79 atoms, 3 defect positions): 43 s on 16 vCPUs (AMD EPYC).", "r²SCAN relaxation in a fixed cell, 4 runs (12 k-points, spin-polarised, 5 steps): from 1.9 min to 2.5 min (both of those: 79 atoms) on 16 vCPUs (AMD EPYC), summing to 9.0 min.", "r²SCAN single point, 8 runs (spin-polarised): from 11 s (20 atoms, 48 k-points) to 3.9 min (79 atoms, 36 k-points) on 16 vCPUs (AMD EPYC), summing to 12 min.", "Together these used 5.7 vCPU-hours.", "Its runs, timed or not, include those on the perfect crystal, but not any shared ones behind its element's energy."]}}